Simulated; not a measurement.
{"formula": "Ni2Pt", "space_group": "C2/m", "property": "band gap", "method": {"name": "HSE06, without phonons or spin–orbit coupling", "program": "dft", "known_error": "In our tests HSE06 closed several narrow gaps, of up to 0.3 eV, and an optical one of 0.75 eV. A zero can also be false where the real crystal has a lower symmetry."}, "notes": ["The remaining notes are on the crystal's structure and ground state.", "r²SCAN can give a metal moments that are too large, or that the real one lacks, and can choose the wrong order."], "values": {"band_gap_eV": 0.0}, "structure": {"cell": {"a": 8.098, "b": 3.696, "c": 5.171, "beta": 107.14}, "sites": [["Ni", "2a", 0, 0, 0], ["Ni", "2c", 0, 0, 0.5], ["Ni", "4i", 0.3316, 0, 0.1641], ["Pt", "4i", 0.34, 0, 0.6791]], "relaxed_in": "r²SCAN", "starting_structure": "a calculated one from the Alexandria database"}, "ground_state": {"method": "r²SCAN", "program": "dft", "energy_above_hull_meV_per_atom": 9, "band_gap_eV": 0.0, "band_gap_with_spin_orbit_eV": 0.0, "magnetic_order": "ferromagnetic"}, "notes_on_the_results": {"notes": ["Neither spin has a gap at the Fermi level in HSE06."]}, "run_times": {"this_property": ["HSE06 single point with band energies (6 atoms, 240 k-points, bands at 12 k-points, spin-polarised): 6.8 min on 16 vCPUs (AMD EPYC).", "HSE06 single point (6 atoms, 240 k-points, spin-polarised): 14 min on 16 vCPUs (AMD EPYC).", "Together these used 5.7 vCPU-hours."]}}